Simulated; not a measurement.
{"formula": "Ba2Mn(PO4)2", "space_group": "P2_1/c", "property": "magnetic ordering temperature, exchange couplings and magnons", "method": {"name": "r²SCAN+U (U = 1.7 eV on Mn) fit to collinear orders' energies, with a classical Monte Carlo", "program": "The DFT code and UppASD 6.0.2", "known_error": "On oxides and fluorides with a U it was mostly too low, and came within a quarter of the measured ordering temperature for 7 of 9 in our first test but only 1 of 11 in a second, where it gave 0.1 to 2 times the measured one, and it was far too high for a ferromagnetic iodide."}, "notes": ["The couplings are from the energies of collinear orders, with the relaxed crystal held. 12 runs were made, in cells of up to 104 atoms. The k-meshes have 8 to 12 points.", "The magnons are from linear spin-wave theory without anisotropy.", "The Curie–Weiss temperature is much rougher than an ordering temperature, and can have the wrong sign where couplings compete.", "A coupling's neighbours are the number of such pairs that an atom of its first site has, on average.", "With the same couplings, quantum spins S would have mean-field and Curie–Weiss temperatures (S + 1)/S times as large as these classical ones.", "With a U the couplings and magnons may still be too strong. Classical spins order too low, which can hide that in the temperature.", "The remaining notes are on the crystal's structure and ground state.", "In our tests on oxides of divalent Mn or Ni, the gap in r²SCAN with a U was mostly too narrow, by up to 1.8 eV.", "r²SCAN+U can choose the wrong magnetic order, or give one to a crystal that really has none."], "structure": {"cell": {"a": 5.32, "b": 9.019, "c": 17.102, "beta": 107.84}, "sites": [["Ba", "4e", 0.0336, 0.1571, 0.2705], ["Ba", "4e", 0.1841, 0.7027, 0.9793], ["Mn", "4e", 0.4036, 0.017, 0.1364], ["P", "4e", 0.1828, 0.0951, 0.9219], ["P", "4e", 0.426, 0.1051, 0.6627], ["O", "4e", 0.1011, 0.6505, 0.6228], ["O", "4e", 0.216, 0.5604, 0.3878], ["O", "4e", 0.2281, 0.0964, 0.0142], ["O", "4e", 0.2611, 0.0339, 0.5811], ["O", "4e", 0.2797, 0.6145, 0.833], ["O", "4e", 0.313, 0.2384, 0.1692], ["O", "4e", 0.3819, 0.197, 0.8987], ["O", "4e", 0.4009, 0.0102, 0.7356]], "relaxed_in": "r²SCAN+U (U = 1.7 eV on Mn)", "starting_structure": "a measured one from the Crystallography Open Database"}, "values": {"neel_temperature_K": 4.9, "mean_field_temperature_K": 10.0, "curie_weiss_temperature_K": -13, "model_keeps_the_order": true, "magnon_bandwidth_meV": 1.2, "fastest_magnon_speed_km_per_s": 0.74, "slowest_magnon_speed_km_per_s": 0.25, "mean_spins_with_what_they_induce_μB": {"Mn": 5.0}, "chief_couplings": [{"pair": "Mn–Mn", "distance_Å": 5.08, "neighbours": 1, "spins": "parallel", "J_meV": -0.33}, {"pair": "Mn–Mn", "distance_Å": 5.29, "neighbours": 1, "spins": "opposed", "J_meV": -0.55}, {"pair": "Mn–Mn", "distance_Å": 5.32, "neighbours": 2, "spins": "opposed", "J_meV": -1.0}, {"pair": "Mn–Mn", "distance_Å": 5.83, "neighbours": 2, "spins": "opposed", "J_meV": -0.19}, {"pair": "Mn–Mn", "distance_Å": 7.78, "neighbours": 2, "spins": "parallel", "J_meV": -0.01}]}, "ground_state": {"method": "r²SCAN+U", "program": "dft", "energy_above_hull_meV_per_atom": 0, "magnetic_order": "antiferromagnetic"}, "notes_on_the_results": {"notes": ["They are fitted to E = −Σ J e·e over pairs of unit vectors, so a positive J favours parallel spins. There are 6 couplings, out to 9.0 Å, which take in those of longer bonds. Of the couplings, 1 is too small to tell from none, and taken as none. The fit has no separate term for 2 bonds within that reach. The fit misses the energies by 0.00 meV per spin, where those energies span 2.9 meV per spin.", "All of one atom's couplings add up to: Mn +2.58 meV. In such a sum each counts as positive where it favours this order. In the model, parallel spins lie 2.9 meV per spin above this order, with the structure held.", "In the model this order is stable against every small turn, so no spiral, canting or other order lies lower."]}, "run_times": {"this_property": ["r²SCAN+U single point, 12 runs (spin-polarised): from 21 s (52 atoms, 12 k-points) to 39 s (104 atoms, 9 k-points) on 16 vCPUs (AMD EPYC), summing to 6.1 min.", "UppASD, classical Heisenberg Monte Carlo temperature scan with the model's ground state and spin waves (8 spins and 32 couplings per cell, supercells of some thousands of spins): 24 s on 16 vCPUs (AMD EPYC).", "Together these used 1.7 vCPU-hours."]}}